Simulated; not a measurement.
{"what": "Modifying a surface, as before an etch: N replaced by 3 F, on AlN(10-10), with one F on each top Al and one H on each top N", "coverage": "6 exchanges in the cell, which is 6.5 per nm², or 1 for each (1×1) cell of the unreconstructed face", "series": "The coverage changes, through 1, 2, 3, 4 and 6 in the cell.", "method": "Plane-wave PAW DFT in our DFT code, with a smooth cutoff centred on 570 eV, a Γ-centred 2×2 mesh, a dipole correction, and Gaussian smearing of 0.02 eV, extrapolated to zero. Slabs and gases were relaxed in r²SCAN+rVV10. RPBE, rev-vdW-DF2 and HSE06 are single points on the r²SCAN+rVV10 structures and lattice, and of those only rev-vdW-DF2 has dispersion. The cell keeps the untreated lattice, so a modified layer can be strained. Energies have no zero-point, thermal or spin–orbit terms, and none is a barrier. Each slab's energy had a search for lower electronic states, spin-polarised ones included (a lighter one in HSE06). Each gas is the lowest of a few shapes, in each functional's own lowest spin, which needn't be the measured ground state.", "starting_surface": "Al₄₈F₁₂H₁₂N₄₈, over 92.6 Å². The slab was cut from the bulk crystal, with 4 bilayers and the same ending on its back. That and the lowest 2 bilayers are held. The best arrangements from annealing with the learned potential PET-MAD-S were at most 0.01 eV lower in DFT.", "search": "Basin hopping with short anneals, on the learned potentials PET-MAD-XS and PET-MAD-S (1.6), which have no spin, tried 24,864 structures, with the added atoms on the surface, in its bonds and beneath it. From the lowest, 200 more were tried on another learned potential. The lowest structures on like materials and at a neighbouring coverage (after a further search) were also tried here, first on a learned potential. The structure shown was missed by this coverage's own search, and found by a further search from a neighbouring coverage's lowest. The surface's own atoms could move, but none was added or lost beyond the exchange, which fixes only the net composition. A structure didn't count if a molecule had come off, if two like added atoms had bonded, if one lay among the held atoms, or if it stood over 6 Å above the starting top. DFT calculated 22 of them and relaxed 15, with PET-MAD-S choosing the optimiser's steps. The lowest in this cell needn't be the real surface's form, nor one that it can reach.", "known_errors": "This surface's values haven't been checked against measurements. On elemental metals, r²SCAN+rVV10 overbound 14 measured adatoms by a mean 12% of their bonds (0.41 eV), and RPBE erred by 5%. Against nine measured enthalpies of reactions among main-group gases, the bare electronic energies were off by a mean 2% (0.16 eV) in r²SCAN+rVV10, 8% in RPBE, 5% in rev-vdW-DF2 and 2% in HSE06. Against four of tungsten's fluorides, which also lack spin–orbit coupling, r²SCAN+rVV10 overbound by a mean 7% (0.9 eV). Removal energies haven't been checked against measurements, and aren't etch rates. They can jump by several eV between coverages, with how well the hole heals. Of about 1,600 whose remaining atoms another calculation also reached, a fifth were over 10% lower with the rest in its lowest known form. RPBE's removal energies can be far below the others'. In one test each on Si, TiN and HfO₂, relaxing the slabs in RPBE at its own volume raised them by 1, 5 and 19% (up to 0.65 eV), which closed under a fifth of that difference. A second search, twice as hard and from another seed, ended over 0.05 eV a cell above or below the first in 3 of 78 plain overlayers, and in 33 of 76 rebuilt layers. Those 33 differed by a median 3% of the mean reaction energy (0.04 eV), and four by over 10%. On the same structures and one k-point, VASP differed from our DFT code by a mean 0.7% in both 173 reaction energies (0.01 eV) and 100 removal energies (0.03 eV). Lower structures can still have been missed. A rebuilt layer's shift of levels depends on the structure that its search ended in, which all the methods share. In 76 such layers a second search moved it by a mean 22% (0.24 eV) in r²SCAN+rVV10, and by up to 2 eV, with a change of sign. It moved 78 plain overlayers' shifts by a mean 4%, and seven of those by 0.05 to 0.5 eV.", "lowest_structure_in_r²SCAN+rVV10": "Back bonds broken in the cell, besides those of the atoms that were exchanged: 4 (1 of them to the starting surface's bridging OH, NHₓ or F). Added atoms that lie beneath a neighbour: 3. Atoms other than H, N, O, S and halogens that lie over 1.2 Å from the starting places that they best match: 4 Al (up to 4.8 Å; 4 lifted by over 1.5 Å, and at most 3.5). New bonds among the surface's own atoms: 1 Al–N.", "reaction_energies_eV (negative is downhill)": [{"reaction": "N(surface) + 3 HF(g) → 3 F(surface) + NH₃(g)", "mean_from_the_starting_surface": {"r²SCAN+rVV10": -3.5, "RPBE": -2.36, "rev-vdW-DF2": -3.0, "HSE06": -2.91}, "methods_on_its_sign": "they agree", "mean_from_4_to_6_in_the_cell": {"r²SCAN+rVV10": -3.76, "RPBE": -2.19, "rev-vdW-DF2": -3.09, "HSE06": -3.08}}, {"reaction": "N(surface) + 3/2 F₂(g) → 3 F(surface) + 1/2 N₂(g)", "mean_from_the_starting_surface": {"r²SCAN+rVV10": -10.95, "RPBE": -9.65, "rev-vdW-DF2": -10.29, "HSE06": -10.53}, "methods_on_its_sign": "they agree"}], "taking_off_an_atom": {"about": "The energy to take one atom of the surface into the gas, alone or with ligands from within 5 Å. PET-MAD-S ranked up to 12 unlike atoms that have enough within that reach, mostly with only their own and the nearest others, and DFT relaxed what the easiest of those left behind. That had no further search, so each value is an upper bound on its reaction's energy in this cell. A lone atom was taken from a modified site. Bonds and moves are net changes, since a like atom can drop into the hole. Only these products were tried.", "from_this_surface": [{"leaves_as": "AlF₃(g)", "its_unpaired_electrons_in_r²SCAN+rVV10": 0, "energy_eV": {"r²SCAN+rVV10": 3.19, "RPBE": 1.18, "rev-vdW-DF2": 2.4, "HSE06": 2.41}, "methods_on_the_sign": "they agree", "bonds_cut": {"Al–F": 6}, "net_bonds_gained_by_the_rest": {"Al–F": 1}, "its_ligands": "It had 3 of its 3 ligands, but by the net change it left 1 of those behind, and took 1 from other atoms.", "atoms_tried": 5, "largest_move_of_the_rest_Å": 1.62}]}, "the_modified_layer": {"about": "All in r²SCAN+rVV10, as means over each group. For the surface's own atoms, two numbers are the values before and after the modification. Bonds are judged by distance. A back bond joins two of the starting surface's atoms, other than H and terminal groups, and counts as broken once it's 25% longer or another atom has gone into it. ICOHP (more negative for a stronger covalent bond, and not a bond energy) and the bond order ICOBI come from our DFT code's own, still provisional projection, and compare only between bonds of the same elements. Bader's charges are left out where their basins are in doubt. Löwdin's depend on the projection, and show only trends. The starting surface already has atoms like the added ones, so which count as added, here and in the structure, goes only by matching their places, and differs from the net change. That also counts any contact that has only slipped across our limit for a bond, with hardly a move.", "added_atoms": [{"atoms": "11 F, bonded to 2 Al", "height_over_those_Å": 0.61, "Bader_charge_e": -0.91, "Löwdin_charge_e": -0.46, "F–Al": {"length_Å": 1.821, "range_Å": [1.76, 1.92], "ICOHP_eV": -5.02, "ICOBI": 0.36}}, {"atoms": "4 F, bonded to 1 Al", "height_over_those_Å": 0.73, "Bader_charge_e": -0.87, "Löwdin_charge_e": -0.53, "F–Al": {"length_Å": 1.67, "range_Å": [1.63, 1.74], "ICOHP_eV": -7.31, "ICOBI": 0.58}}, {"atoms": "3 F, bonded to 2 Al, with at least one of those over 0.6 Å above it", "height_over_those_Å": -0.16, "Bader_charge_e": -0.91, "Löwdin_charge_e": -0.46, "F–Al": {"length_Å": 1.854, "range_Å": [1.78, 1.96], "ICOHP_eV": -4.78, "ICOBI": 0.34}}], "net_change_in_the_count_of_F_atoms, by_their_bonds_to_atoms_other_than_H": {"F with 1": -1, "F with 2": 19}, "lowest_and_highest_added_atom_over_the_starting_top_Å": [-2.79, 3.35], "mean_distance_to_the_nearest_like_added_atom_Å": {"F": 2.44}, "the_surface's_atoms": [{"atoms": "5 Al, bonded to 1 F of the added atoms", "rise_Å": 0.01, "Bader_charge_e": [2.51, 2.54], "change_of_Löwdin_charge_e": 0.09, "back_bonds_an_atom": {"before": 3.8, "kept": 3.0, "lost_in_the_exchange": 0.8}, "kept_back_bonds": {"to": "N", "length_Å": [1.889, 1.876], "ICOHP_eV": [-5.59, -5.72], "ICOBI": [0.598, 0.607]}}, {"atoms": "1 lifted Al, bonded to 1 F of the added atoms", "rise_Å": 1.81, "Bader_charge_e": [2.53, 2.61], "change_of_Löwdin_charge_e": 0.24, "back_bonds_an_atom": {"before": 3.0, "kept": 0.0, "broken": 1.0, "lost_in_the_exchange": 2.0, "new": {"N": 1.0}}}, {"atoms": "1 Al, bonded to 2 F of the added atoms", "rise_Å": -0.02, "Bader_charge_e": [2.5, 2.55], "change_of_Löwdin_charge_e": 0.09, "back_bonds_an_atom": {"before": 4.0, "kept": 3.0, "lost_in_the_exchange": 1.0}, "kept_back_bonds": {"to": "N", "length_Å": [1.884, 1.886], "ICOHP_eV": [-5.57, -5.64], "ICOBI": [0.599, 0.596]}}, {"atoms": "3 Al, bonded to 3 F of the added atoms", "rise_Å": 0.19, "Bader_charge_e": [2.52, 2.59], "change_of_Löwdin_charge_e": 0.15, "back_bonds_an_atom": {"before": 3.7, "kept": 2.0, "lost_in_the_exchange": 1.7}, "kept_back_bonds": {"to": "N", "length_Å": [1.886, 1.906], "ICOHP_eV": [-5.55, -5.47], "ICOBI": [0.596, 0.558]}}, {"atoms": "2 lifted Al, bonded to 3 F of the added atoms", "rise_Å": 3.02, "Bader_charge_e": [2.53, 2.64], "change_of_Löwdin_charge_e": 0.34, "back_bonds_an_atom": {"before": 3.0, "kept": 0.0, "broken": 1.0, "lost_in_the_exchange": 2.0}}, {"atoms": "1 lifted Al, bonded to 4 F of the added atoms", "rise_Å": 2.5, "Bader_charge_e": [2.53, 2.65], "change_of_Löwdin_charge_e": 0.27, "back_bonds_an_atom": {"before": 3.0, "kept": 0.0, "broken": 1.0, "lost_in_the_exchange": 2.0}}, {"atoms": "1 Al, bonded to 5 F of the added atoms", "rise_Å": 0.15, "Bader_charge_e": [2.51, 2.63], "change_of_Löwdin_charge_e": 0.24, "back_bonds_an_atom": {"before": 4.0, "kept": 1.0, "lost_in_the_exchange": 3.0}, "kept_back_bonds": {"to": "N", "length_Å": [1.887, 1.966], "ICOHP_eV": [-5.52, -5.1], "ICOBI": [0.607, 0.492]}}], "broken_back_bonds_in_the_cell": 4}, "levels_eV": {"about": "The edges are the highest filled and lowest empty levels on the mesh, from the vacuum over the top face. The whole slab's are often states of its untreated back, so the upper half's take only levels with a third or more of their weight above about the starting slab's middle, and can jump by 1 eV or more as a level crosses that share. They are a thin slab's, which may be surface states, and aren't the bulk's ionisation energy or electron affinity.", "edges": {"r²SCAN+rVV10": {"before": {"whole_slab": [-8.54, -3.28], "upper_half": [-8.54, -3.28]}, "after": {"whole_slab": [-8.96, -3.75], "upper_half": [-8.96, -3.75]}}, "HSE06": {"before": {"whole_slab": [-9.17, -3.14], "upper_half": [-9.17, -3.14]}, "after": {"whole_slab": [-9.64, -3.62], "upper_half": [-9.64, -3.62]}}}, "rise_of_the_vacuum_level_over_the_held_atoms'_potential": {"r²SCAN+rVV10": 0.43, "RPBE": 0.42, "rev-vdW-DF2": 0.43, "HSE06": 0.46}}, "other_structures": {"others_that_r²SCAN+rVV10_relaxed_to_within_0.01_to_0.2_eV_a_cell": 2, "some_with_other_sites_or_bonds (which needn't be the next lowest)": [{"r²SCAN+rVV10_energy_above_this_one_eV_a_cell": 0.18, "added_atoms": "12 F bonded to 2 Al; 4 F bonded to 2 Al, with at least one of those over 0.6 Å above it; 2 F bonded to 1 Al. Broken bonds of the surface's own: 6. New ones: 2."}]}, "structure": {"about": "Relaxed in r²SCAN+rVV10, in Cartesian Å, and without its 60 deepest atoms.", "cell": [[10.556, 0.0, 0.0], [-4.685, 8.773, 0.0], [0.0, 0.0, 32.0]], "added": ["F 9.50 0.51 17.43", "F 7.07 0.85 16.45", "F -1.89 5.43 16.27", "F 7.06 3.45 15.64", "F 3.46 7.40 15.47", "F 4.88 2.04 15.33", "F -0.71 8.38 14.01", "F 8.27 4.25 13.62", "F -0.30 6.03 13.41", "F 6.40 2.61 13.36", "F 2.00 6.10 12.23", "F -0.38 4.17 11.98", "F 8.30 2.34 11.81", "F 6.63 4.25 11.73", "F -2.09 5.87 11.70", "F 6.27 6.52 11.40", "F 4.34 4.35 11.35", "F -0.29 1.37 11.29"], "others": ["Al 8.72 0.25 16.02", "F 5.94 5.73 15.17", "F 5.52 8.31 15.12", "Al 7.61 5.06 15.07", "Al 6.52 1.84 15.03", "F 8.45 1.41 14.69", "Al 4.76 6.83 14.34", "F 6.31 0.24 14.11", "F -2.74 6.61 14.10", "F 4.03 5.46 13.67", "H 4.13 1.99 13.43", "H 1.50 0.30 13.40", "H 8.95 0.03 13.10", "Al -1.64 7.33 12.93", "N 4.56 7.90 12.72", "Al 5.23 0.08 12.69", "N -2.93 8.74 12.47", "N 4.30 1.71 12.45", "H 2.48 3.67 12.13", "H 1.02 2.98 12.10", "H 7.42 0.81 12.03", "Al -2.16 4.07 11.78", "Al 5.48 2.92 11.74", "Al 0.28 5.90 11.69", "Al 3.13 7.35 11.64", "Al 6.02 8.36 11.61", "Al 2.73 1.32 11.60", "N 1.90 3.03 11.59", "N 6.80 0.13 11.59", "N -0.35 7.65 11.56", "N 5.74 2.41 9.91", "N 3.44 6.77 9.89", "Al 9.39 2.18 9.88", "N 0.68 5.36 9.88", "N -2.02 3.86 9.83", "Al 6.61 0.74 9.83", "Al -0.76 8.05 9.83", "Al 1.54 3.68 9.82", "N 3.01 0.93 9.80", "Al 4.29 5.11 9.75", "Al 6.98 6.59 9.73", "N -4.39 8.25 9.71", "Al 6.88 3.63 8.98", "N 8.29 0.94 8.97", "Al -0.97 5.11 8.96", "Al 1.76 6.59 8.96", "Al 4.11 2.19 8.95", "N -1.88 6.78 8.95", "N 0.47 2.43 8.94", "Al 4.50 8.06 8.93", "N 5.94 5.28 8.92", "N 3.19 3.86 8.92", "Al 1.36 0.76 8.91", "N 0.88 8.26 8.90"]}, "run_times": ["r²SCAN+rVV10 relaxation of the starting surface in our DFT code, with other functionals' single points (120 atoms): 340 s on 16 vCPUs (AMD EPYC).", "r²SCAN+rVV10 relaxations of a gas in our DFT code, with other functionals' single points, 5 runs (2 to 4 atoms): 56 to 1,851 s each on 8 vCPUs (AMD EPYC).", "relaxations with the treatment undone, on the learned potential PET-MAD-S (1.6): 135 s on 16 vCPUs (AMD EPYC 9755).", "HSE06 single points in our DFT code, from r²SCAN+rVV10's states (120 atoms): 634 s on 32 vCPUs (AMD EPYC 9755).", "basin hopping on the learned potentials PET-MAD-XS and PET-MAD-S (1.6), 3 runs (132 atoms): 4,156 to 4,961 s each on 16 vCPUs (AMD EPYC, Intel Xeon).", "random changes to structures, with no calculation: 13 s on 4 vCPUs (Intel Xeon).", "relaxations with a learned potential, and not DFT, 3 runs (132 atoms): 3 to 40 s each on one shared H100.", "r²SCAN+rVV10 relaxations of a coverage's candidates in our DFT code, with other functionals' single points, 2 runs (132 atoms): 679 to 2,157 s each on 16 vCPUs (AMD EPYC 9755, Intel Xeon).", "r²SCAN+rVV10 relaxations of the surfaces that products leave behind, in our DFT code, with other functionals' single points (128 atoms): 585 s on 16 vCPUs (AMD EPYC 9755).", "HSE06 single points in our DFT code, from r²SCAN+rVV10's states (132 atoms): 54 s on one H100."]}